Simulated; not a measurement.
{"material": "Be on F-terminated diamond(111)", "family": "contacts to diamond", "design": {"semiconductor": "diamond", "face": "(111)", "contact": "Be", "termination": "F"}, "name": "Be on F-terminated diamond(111)", "semiconductor": "diamond", "semiconductor_face": "(111)", "contact": "Be", "contact_structure": "hcp", "contact_space_group": "P6_3/mmc", "spin": "none, so any magnetic order is left out", "terminating_element": "F", "segregated_element": null, "method": "Periodic cells of alternating semiconductor and contact, each with two interfaces and its own orientation of the contact, which takes the strain. The learned potential PET-MAD chose each cell's endings and arrangement. Our DFT code then relaxed all but the semiconductor's middle in r²SCAN (PAW, 480 eV). A barrier joins r²SCAN's Fermi level to the bulk's HSE06 band edges through the electrostatic potential in that middle, with spin–orbit coupling in the valence edge. It and the interface energy are means of the cell's two interfaces. The interface energy is against the bulk semiconductor and the strained contact, whose strain energy is the learned potential's, at the chemical potentials given, which are in the middle of any range that is left free, and against the pure element for any added atoms. That with no reservoir has each cell at the potentials that favour it least, of those that the two crystals allow. A relaxation has settled once its forces are under 0.12 eV/Å and the next step promises under 0.03 eV, or once they are under 0.35 eV/Å and two steps have gained under 0.03 eV.", "check_against_measurements": {"summary": "This method failed its comparison with measurements on such contacts. Against published hole barriers of 38 contacts on bare or terminated diamond, it was 0.62 eV off (root mean square), and 0.31 eV too high on average. The difference between two contacts or terminations was 0.66 eV off, which ties with the 0.67 eV of predicting none. Compounds and interface energies are unchecked. That comparison came before terminated faces were made to keep their order, and a rerun of most of those cases was no better. The calculated gap is 5.30 eV, against a measured 5.47 (as quoted by Baumann and Nemanich, Journal of Applied Physics 83, 2072, 1998). So these values are this method's, and aren't known to be a real contact's.", "properties": {}}, "notes": ["the interface energy includes the added atoms' binding, against their own gas or crystal, so it can be negative", "every interface is clean and at 0 K; the search lets the outer 3 to 4 Å of each crystal mix, which for a reactive metal can take up most or all of the contact, as that may be only 11 Å thick", "the search is short and can miss the lowest arrangement, and the barriers have no image lowering or band bending", "the k-mesh is shifted to leave out the zone's centre, so states at a band's very edge aren't sampled; a negative barrier means that the Fermi level lies in the band, and its size is rough", "VASP supplied the band edges' small steps from the k-mesh to the true extrema, and the spin–orbit shift", "each face has one terminating atom for each of its outer atoms, and the search favoured arrangements that keep that layer on it under the contact"], "electron_barrier_eV": 1.98, "hole_barrier_eV": 3.32, "hse06_band_gap_eV": 5.3, "interface_energy_J_per_m2": -4.09, "interface_energy_with_no_reservoir_J_per_m2": -4.09, "values_are": "means over the cells", "cells_without_a_result": 0, "barrier_standard_error_eV": 0.16, "barrier_standard_error_is": "from the 0.23 eV by which such a contact's cells usually scatter", "chemical_potentials_against_the_elements_eV": {"C": 0.0, "Be": 0.0}, "cells": [{"contact_face": "(0001)", "contact_strains_percent": [-1.9, -1.9], "area_angstrom2": 38.4, "formula": "C140Be72F14", "electron_barrier_eV": 2.04, "hole_barrier_eV": 3.26, "interface_energy_J_per_m2": -4.04, "k_mesh": [6, 6, 1], "largest_force_eV_per_angstrom": 0.167, "relaxation_settled": true, "thickest_mixed_layer_angstrom": 0.0, "contact_atoms": 72, "contact_atoms_over_3.6_angstrom_from_the_semiconductors": 72, "structure_from_the_learned_potential": {"lattice_angstrom": [[-1.259, 6.541, 0.0], [-5.035, -4.361, 0.0], [1.83, -2.203, 40.477]], "species": ["Be", "Be", "Be", "Be", "Be", "Be", "Be", "Be", "Be", "Be", "Be", "Be", "Be", "Be", "Be", "Be", "Be", "Be", "F", "F", "F", "F", "F", "F", "F", "C", "C", "C", "C", "C", "C", "C", "C", "C", "C", "C", "C", "C", "C", "C", "C", "C", "C", "C", "C", "C", "C", "C", "C", "C", "C", "C", "C", "C", "C", "C", "C", "C", "C", "C", "C", "C", "C", "C", "C", "C", "C", "C", "C", "C", "C", "C", "C", "C", "C", "C", "C", "C", "C", "C", "C", "C", "C", "C", "C", "C", "C", "C", "C", "C", "C", "C", "C", "C", "C", "C", "C", "C", "C", "C", "C", "C", "C", "C", "C", "C", "C", "C", "C", "C", "C", "C", "C", "C", "C", "C", "C", "C", "C", "C", "C", "C", "C", "C", "C", "C", "C", "C", "C", "C", "C", "C", "C", "C", "C", "C", "C", "C", "C", "C", "C", "C", "C", "C", "C", "C", "C", "C", "C", "C", "C", "C", "C", "C", "C", "C", "C", "C", "C", "C", "C", "C", "C", "C", "C", "F", "F", "F", "F", "F", "F", "F", "Be", "Be", "Be", "Be", "Be", "Be", "Be", "Be", "Be", "Be", "Be", "Be", "Be", "Be", "Be", "Be", "Be", "Be", "Be", "Be", "Be", "Be", "Be", "Be", "Be", "Be", "Be", "Be", "Be", "Be", "Be", "Be", "Be", "Be", "Be", "Be", "Be", "Be", "Be", "Be", "Be", "Be", "Be", "Be", "Be", "Be", "Be", "Be", "Be", "Be", "Be", "Be", "Be", "Be"], "cartesian_positions_angstrom": [[-0.586, 0.036, -16.824], [-1.005, 2.216, -16.824], [-2.684, 0.763, -16.823], [-4.362, -0.692, -16.823], [-3.103, 2.943, -16.823], [-2.264, -1.418, -16.823], [-1.425, 4.397, -16.823], [-4.782, 1.489, -16.823], [-3.943, -2.872, -16.824], [-1.423, 1.005, -14.978], [-4.779, -1.903, -14.978], [-3.101, -0.448, -14.977], [-1.842, 3.185, -14.976], [-2.262, 5.365, -14.976], [-3.941, 3.911, -14.977], [-3.522, 1.731, -14.976], [-5.199, 0.278, -14.976], [-5.62, 2.457, -14.977], [-5.038, 0.0, -11.888], [-5.034, -4.355, -11.89], [-2.519, 4.362, -11.887], [-3.776, 2.182, -11.887], [-3.781, -2.182, -11.888], [-2.518, 0.0, -11.891], [-1.255, 2.177, -11.89], [-5.037, 0.0, -10.519], [-3.778, -2.182, -10.517], [-5.034, -4.36, -10.521], [-2.52, 4.364, -10.518], [-2.52, 0.001, -10.52], [-3.776, 2.182, -10.518], [-1.257, 2.18, -10.519], [-3.78, 0.728, -10.016], [-1.259, 5.088, -10.016], [-5.035, 2.906, -10.016], [-1.26, 0.725, -10.018], [-2.521, -1.453, -10.016], [-5.036, -1.454, -10.016], [-2.517, 2.907, -10.018], [-1.26, 5.086, -8.474], [-3.778, 0.726, -8.472], [-1.258, 0.727, -8.475], [-2.518, -1.454, -8.474], [-2.516, 2.908, -8.476], [-5.035, -1.456, -8.475], [-5.037, 2.906, -8.475], [-5.037, 1.454, -7.962], [-3.777, -0.728, -7.959], [-1.258, -0.727, -7.96], [-2.518, 1.454, -7.961], [-3.778, 3.632, -7.962], [-5.035, -2.908, -7.959], [-1.258, 3.632, -7.96], [-5.035, 1.453, -6.421], [-3.777, -0.726, -6.418], [-3.777, 3.633, -6.421], [-2.516, 1.454, -6.42], [-1.258, -0.728, -6.42], [-5.035, -2.908, -6.419], [-1.258, 3.634, -6.419], [-2.519, 4.358, -5.906], [0.0, 0.0, -5.908], [-2.517, -0.001, -5.908], [-3.776, 2.18, -5.907], [-5.035, 0.0, -5.907], [-3.776, -2.181, -5.907], [-1.258, 2.18, -5.907], [-2.518, -0.001, -4.367], [-3.778, 2.18, -4.366], [-3.776, -2.181, -4.366], [-2.518, 4.36, -4.364], [-6.294, 2.179, -4.366], [-1.26, 2.18, -4.366], [-5.035, 0.0, -4.365], [-5.035, -1.455, -3.854], [-1.259, 5.087, -3.853], [-3.775, 0.727, -3.854], [-5.036, 2.907, -3.854], [-1.258, 0.726, -3.853], [-2.519, 2.906, -3.853], [-2.518, -1.454, -3.854], [-5.036, -1.454, -2.313], [-1.259, 5.088, -2.313], [-3.777, 0.727, -2.313], [-5.036, 2.907, -2.313], [-1.259, 0.727, -2.313], [-2.518, 2.907, -2.313], [-2.518, -1.454, -2.313], [-3.777, -0.727, -1.799], [-5.036, 1.454, -1.799], [-2.518, 1.454, -1.799], [-3.777, 3.634, -1.799], [-5.036, -2.907, -1.799], [-1.259, 3.634, -1.799], [-1.259, -0.727, -1.799], [-3.777, -0.727, -0.257], [-5.036, 1.454, -0.257], [-2.518, 1.454, -0.257], [-3.777, 3.634, -0.257], [-5.036, -2.907, -0.257], [-1.259, 3.634, -0.257], [-1.259, -0.727, -0.257], [-2.518, 0.0, 0.257], [-3.777, 2.18, 0.257], [-1.259, 2.18, 0.257], [-2.518, 4.361, 0.257], [-3.777, -2.18, 0.257], [-5.036, 0.0, 0.257], [-1.259, 6.541, 0.257], [-2.518, 0.0, 1.799], [-3.777, 2.18, 1.799], [-1.259, 2.18, 1.799], [-2.518, 4.361, 1.799], [-3.777, -2.18, 1.799], [-5.036, 0.0, 1.799], [-1.259, 6.541, 1.799], [-1.259, 0.727, 2.313], [-2.518, 2.907, 2.313], [-5.036, -1.454, 2.313], [-1.259, 5.088, 2.313], [-2.518, -1.454, 2.313], [-3.777, 0.727, 2.313], [-5.036, 2.907, 2.313], [-1.255, 0.73, 3.853], [-2.515, 2.91, 3.852], [-5.031, -1.45, 3.853], [-1.255, 5.09, 3.852], [-2.515, -1.452, 3.853], [-3.772, 0.729, 3.854], [-5.033, 2.909, 3.853], [-3.773, -0.724, 4.366], [-1.255, -0.724, 4.365], [-3.774, 3.636, 4.365], [-1.256, 3.636, 4.364], [-5.032, -2.904, 4.364], [-2.514, 1.457, 4.364], [-5.031, 1.455, 4.364], [-3.771, -0.721, 5.908], [-3.773, 3.639, 5.907], [-1.253, -0.723, 5.906], [-5.031, -2.904, 5.906], [-1.255, 3.64, 5.906], [-5.03, 1.458, 5.905], [-2.513, 1.458, 5.906], [-5.033, 0.005, 6.419], [-2.514, 4.365, 6.421], [-3.774, -2.176, 6.419], [0.005, 0.003, 6.419], [-1.254, 2.185, 6.419], [-2.512, 0.004, 6.42], [-3.773, 2.184, 6.419], [-2.511, 4.366, 7.966], [-2.513, 0.005, 7.964], [-5.03, 0.008, 7.963], [0.008, 0.006, 7.963], [-3.771, -2.174, 7.963], [-1.252, 2.186, 7.962], [-3.769, 2.185, 7.964], [-1.253, 5.094, 8.465], [-5.03, -1.447, 8.462], [-2.512, -1.45, 8.465], [-3.771, 0.731, 8.466], [-2.511, 2.912, 8.466], [-5.026, 2.913, 8.464], [-1.252, 0.731, 8.463], [-1.256, 5.09, 9.836], [-2.504, -1.451, 9.836], [-1.255, 0.726, 9.835], [-5.029, -1.443, 9.834], [-3.77, 0.733, 9.836], [-5.016, 2.912, 9.834], [-2.514, 2.916, 9.836], [-1.267, 0.746, 12.832], [-4.624, -2.161, 12.834], [-1.686, 2.926, 12.834], [-3.364, 1.472, 12.834], [-5.463, 2.2, 12.835], [-2.945, -0.707, 12.835], [-2.106, 5.108, 12.835], [-3.784, 3.653, 12.835], [-5.043, 0.019, 12.837], [-2.109, 1.716, 14.682], [-5.046, -3.372, 14.682], [-1.689, -0.464, 14.682], [-2.528, 3.897, 14.682], [-3.368, -1.918, 14.682], [-4.206, 2.443, 14.682], [-5.466, -1.191, 14.683], [-5.885, 0.99, 14.683], [-3.787, 0.262, 14.683], [-5.047, 0.017, 16.483], [-1.69, 2.924, 16.483], [-4.628, -2.164, 16.483], [-3.368, 1.47, 16.483], [-1.27, 0.744, 16.484], [-5.467, 2.198, 16.483], [-2.949, -0.71, 16.483], [-2.11, 5.105, 16.483], [-3.788, 3.651, 16.483], [-5.886, 0.985, 18.274], [-2.529, 3.892, 18.274], [-5.466, -1.196, 18.274], [-4.208, 2.438, 18.274], [-2.109, 1.712, 18.274], [-5.047, -3.376, 18.274], [-3.788, 0.258, 18.274], [-1.69, -0.469, 18.274], [-3.368, -1.923, 18.274], [-5.048, 0.014, 20.062], [-1.691, 2.922, 20.062], [-4.628, -2.166, 20.062], [-3.369, 1.468, 20.062], [-1.271, 0.741, 20.062], [-5.467, 2.195, 20.062], [-2.95, -0.713, 20.062], [-2.11, 5.102, 20.062], [-3.789, 3.648, 20.062], [-5.887, 0.982, 21.853], [-2.53, 3.889, 21.853], [-5.467, -1.199, 21.853], [-4.208, 2.435, 21.853], [-2.11, 1.708, 21.853], [-5.048, -3.379, 21.853], [-3.789, 0.254, 21.852], [-1.691, -0.472, 21.852], [-3.369, -1.926, 21.852]]}, "structure_relaxed_in_r2scan": {"lattice_angstrom": [[-1.259, 6.541, 0.0], [-5.035, -4.361, 0.0], [1.823, -2.201, 41.556]], "species": ["Be", "Be", "Be", "Be", "Be", "Be", "Be", "Be", "Be", "Be", "Be", "Be", "Be", "Be", "Be", "Be", "Be", "Be", "F", "F", "F", "F", "F", "F", "F", "C", "C", "C", "C", "C", "C", "C", "C", "C", "C", "C", "C", "C", "C", "C", "C", "C", "C", "C", "C", "C", "C", "C", "C", "C", "C", "C", "C", "C", "C", "C", "C", "C", "C", "C", "C", "C", "C", "C", "C", "C", "C", "C", "C", "C", "C", "C", "C", "C", "C", "C", "C", "C", "C", "C", "C", "C", "C", "C", "C", "C", "C", "C", "C", "C", "C", "C", "C", "C", "C", "C", "C", "C", "C", "C", "C", "C", "C", "C", "C", "C", "C", "C", "C", "C", "C", "C", "C", "C", "C", "C", "C", "C", "C", "C", "C", "C", "C", "C", "C", "C", "C", "C", "C", "C", "C", "C", "C", "C", "C", "C", "C", "C", "C", "C", "C", "C", "C", "C", "C", "C", "C", "C", "C", "C", "C", "C", "C", "C", "C", "C", "C", "C", "C", "C", "C", "C", "C", "C", "C", "F", "F", "F", "F", "F", "F", "F", "Be", "Be", "Be", "Be", "Be", "Be", "Be", "Be", "Be", "Be", "Be", "Be", "Be", "Be", "Be", "Be", "Be", "Be", "Be", "Be", "Be", "Be", "Be", "Be", "Be", "Be", "Be", "Be", "Be", "Be", "Be", "Be", "Be", "Be", "Be", "Be", "Be", "Be", "Be", "Be", "Be", "Be", "Be", "Be", "Be", "Be", "Be", "Be", "Be", "Be", "Be", "Be", "Be", "Be"], "cartesian_positions_angstrom": [[-0.568, 0.04, -17.368], [-0.995, 2.224, -17.368], [-2.672, 0.765, -17.367], [-4.345, -0.686, -17.368], [-3.086, 2.948, -17.368], [-2.254, -1.41, -17.368], [-1.413, 4.399, -17.367], [-4.772, 1.497, -17.368], [-3.93, -2.869, -17.367], [-1.418, 1.009, -15.52], [-4.766, -1.902, -15.52], [-3.091, -0.444, -15.518], [-1.832, 3.19, -15.519], [-2.248, 5.367, -15.52], [-3.935, 3.916, -15.52], [-3.507, 1.732, -15.519], [-5.194, 0.282, -15.519], [-5.609, 2.464, -15.518], [-5.028, 0.004, -11.895], [-5.032, -4.358, -11.89], [-2.52, 4.365, -11.891], [-3.777, 2.171, -11.896], [-3.782, -2.173, -11.891], [-2.522, 0.002, -11.895], [-1.256, 2.175, -11.894], [-5.036, 0.001, -10.535], [-3.779, -2.176, -10.531], [-5.034, -4.36, -10.53], [-2.518, 4.361, -10.53], [-2.519, 0.001, -10.534], [-3.776, 2.179, -10.536], [-1.262, 2.179, -10.533], [-3.778, 0.727, -10.032], [-1.258, 5.087, -10.029], [-5.032, 2.909, -10.031], [-1.259, 0.726, -10.03], [-2.518, -1.452, -10.029], [-5.04, -1.452, -10.03], [-2.521, 2.906, -10.029], [-1.261, 5.088, -8.482], [-3.778, 0.727, -8.485], [-1.257, 0.729, -8.484], [-2.517, -1.453, -8.482], [-2.518, 2.907, -8.482], [-5.035, -1.455, -8.483], [-5.035, 2.907, -8.483], [-5.036, 1.453, -7.968], [-3.776, -0.727, -7.97], [-1.259, -0.724, -7.969], [-2.518, 1.452, -7.97], [-3.776, 3.634, -7.969], [-5.034, -2.908, -7.968], [-1.258, 3.633, -7.97], [-5.035, 1.454, -6.425], [-3.777, -0.728, -6.428], [-3.776, 3.635, -6.427], [-2.519, 1.454, -6.427], [-1.259, -0.726, -6.427], [-5.035, -2.907, -6.426], [-1.259, 3.633, -6.427], [-2.517, 4.361, -5.913], [0.0, 0.0, -5.913], [-2.519, -0.0, -5.912], [-3.777, 2.182, -5.913], [-5.036, -0.001, -5.914], [-3.775, -2.182, -5.912], [-1.259, 2.179, -5.912], [-2.518, 0.001, -4.368], [-3.776, 2.18, -4.371], [-3.777, -2.18, -4.369], [-2.518, 4.361, -4.369], [-6.295, 2.181, -4.369], [-1.259, 2.18, -4.369], [-5.037, 0.0, -4.371], [-5.035, -1.453, -3.855], [-1.259, 5.088, -3.856], [-3.778, 0.726, -3.855], [-5.034, 2.906, -3.856], [-1.258, 0.727, -3.854], [-2.518, 2.907, -3.855], [-2.518, -1.454, -3.855], [-5.036, -1.454, -2.313], [-1.259, 5.088, -2.313], [-3.777, 0.727, -2.313], [-5.036, 2.907, -2.313], [-1.259, 0.727, -2.313], [-2.518, 2.907, -2.313], [-2.518, -1.454, -2.313], [-3.777, -0.727, -1.799], [-5.036, 1.454, -1.799], [-2.518, 1.454, -1.799], [-3.777, 3.634, -1.799], [-5.036, -2.907, -1.799], [-1.259, 3.634, -1.799], [-1.259, -0.727, -1.799], [-3.777, -0.727, -0.257], [-5.036, 1.454, -0.257], [-2.518, 1.454, -0.257], [-3.777, 3.634, -0.257], [-5.036, -2.907, -0.257], [-1.259, 3.634, -0.257], [-1.259, -0.727, -0.257], [-2.518, 0.0, 0.257], [-3.777, 2.18, 0.257], [-1.259, 2.18, 0.257], [-2.518, 4.361, 0.257], [-3.777, -2.18, 0.257], [-5.036, 0.0, 0.257], [-1.259, 6.541, 0.257], [-2.518, 0.0, 1.799], [-3.777, 2.18, 1.799], [-1.259, 2.18, 1.799], [-2.518, 4.361, 1.799], [-3.777, -2.18, 1.799], [-5.036, 0.0, 1.799], [-1.259, 6.541, 1.799], [-1.259, 0.727, 2.313], [-2.518, 2.907, 2.313], [-5.036, -1.454, 2.313], [-1.259, 5.088, 2.313], [-2.518, -1.454, 2.313], [-3.777, 0.727, 2.313], [-5.036, 2.907, 2.313], [-1.26, 0.726, 3.855], [-2.518, 2.906, 3.853], [-5.035, -1.454, 3.853], [-1.26, 5.089, 3.854], [-2.519, -1.456, 3.854], [-3.778, 0.728, 3.853], [-5.036, 2.908, 3.855], [-3.776, -0.726, 4.369], [-1.261, -0.728, 4.368], [-3.776, 3.633, 4.369], [-1.258, 3.634, 4.366], [-5.037, -2.908, 4.367], [-2.518, 1.452, 4.369], [-5.037, 1.454, 4.369], [-3.779, -0.729, 5.914], [-3.778, 3.632, 5.914], [-1.262, -0.73, 5.913], [-5.037, -2.908, 5.912], [-1.26, 3.634, 5.911], [-5.039, 1.452, 5.913], [-2.52, 1.452, 5.914], [-5.037, -0.002, 6.425], [-2.518, 4.358, 6.428], [-3.778, -2.183, 6.426], [-0.003, -0.001, 6.426], [-1.261, 2.179, 6.424], [-2.52, -0.002, 6.426], [-3.78, 2.178, 6.427], [-2.52, 4.358, 7.976], [-2.521, -0.004, 7.973], [-5.037, -0.0, 7.972], [-0.002, -0.001, 7.972], [-3.78, -2.182, 7.973], [-1.263, 2.178, 7.972], [-3.779, 2.178, 7.975], [-1.261, 5.087, 8.474], [-5.039, -1.455, 8.472], [-2.521, -1.456, 8.477], [-3.777, 0.724, 8.477], [-2.52, 2.904, 8.476], [-5.037, 2.906, 8.474], [-1.262, 0.724, 8.474], [-1.262, 5.087, 9.836], [-2.522, -1.453, 9.842], [-1.262, 0.725, 9.838], [-5.037, -1.459, 9.836], [-3.773, 0.725, 9.839], [-5.036, 2.904, 9.837], [-2.526, 2.904, 9.837], [-1.268, 0.743, 13.325], [-4.626, -2.164, 13.325], [-1.688, 2.924, 13.326], [-3.367, 1.47, 13.325], [-5.465, 2.197, 13.326], [-2.947, -0.71, 13.326], [-2.108, 5.104, 13.325], [-3.785, 3.65, 13.326], [-5.044, 0.016, 13.326], [-2.109, 1.706, 15.167], [-5.046, -3.38, 15.166], [-1.688, -0.474, 15.167], [-2.528, 3.888, 15.167], [-3.368, -1.927, 15.167], [-4.206, 2.433, 15.167], [-5.465, -1.201, 15.167], [-5.886, 0.98, 15.167], [-3.788, 0.254, 15.167], [-5.04, 0.028, 16.979], [-1.684, 2.935, 16.979], [-4.621, -2.153, 16.979], [-3.362, 1.481, 16.979], [-1.264, 0.754, 16.979], [-5.46, 2.208, 16.979], [-2.943, -0.699, 16.979], [-2.103, 5.115, 16.979], [-3.782, 3.662, 16.979], [-5.889, 0.97, 18.779], [-2.532, 3.877, 18.778], [-5.469, -1.21, 18.778], [-4.21, 2.424, 18.779], [-2.112, 1.697, 18.778], [-5.05, -3.391, 18.778], [-3.791, 0.243, 18.778], [-1.693, -0.484, 18.779], [-3.371, -1.937, 18.779], [-5.04, 0.03, 20.575], [-1.683, 2.937, 20.575], [-4.62, -2.151, 20.574], [-3.361, 1.483, 20.574], [-1.263, 0.756, 20.575], [-5.46, 2.21, 20.575], [-2.942, -0.697, 20.575], [-2.103, 5.117, 20.574], [-3.781, 3.664, 20.575], [-5.889, 0.973, 22.374], [-2.531, 3.88, 22.374], [-5.468, -1.208, 22.374], [-4.209, 2.426, 22.374], [-2.112, 1.699, 22.374], [-5.049, -3.388, 22.374], [-3.79, 0.246, 22.374], [-1.691, -0.482, 22.374], [-3.371, -1.935, 22.374]]}}, {"contact_face": "(0001)", "contact_strains_percent": [-3.7, -3.7], "area_angstrom2": 32.9, "formula": "C132Be64F12", "electron_barrier_eV": 1.92, "hole_barrier_eV": 3.38, "interface_energy_J_per_m2": -4.14, "k_mesh": [6, 4, 1], "largest_force_eV_per_angstrom": 0.316, "relaxation_settled": true, "thickest_mixed_layer_angstrom": 0.0, "contact_atoms": 64, "contact_atoms_over_3.6_angstrom_from_the_semiconductors": 64, "structure_from_the_learned_potential": {"lattice_angstrom": [[0.0, 4.361, 0.0], [-7.553, 0.0, 0.0], [-1.947, 1.47, 42.466]], "species": ["Be", "Be", "Be", "Be", "Be", "Be", "Be", "Be", "Be", "Be", "Be", "Be", "Be", "Be", "Be", "Be", "F", "F", "F", "F", "F", "F", "C", "C", "C", "C", "C", "C", "C", "C", "C", "C", "C", "C", "C", "C", "C", "C", "C", "C", "C", "C", "C", "C", "C", "C", "C", "C", "C", "C", "C", "C", "C", "C", "C", "C", "C", "C", "C", "C", "C", "C", "C", "C", "C", "C", "C", "C", "C", "C", "C", "C", "C", "C", "C", "C", "C", "C", "C", "C", "C", "C", "C", "C", "C", "C", "C", "C", "C", "C", "C", "C", "C", "C", "C", "C", "C", "C", "C", "C", "C", "C", "C", "C", "C", "C", "C", "C", "C", "C", "C", "C", "C", "C", "C", "C", "C", "C", "C", "C", "C", "C", "C", "C", "C", "C", "C", "C", "C", "C", "C", "C", "C", "C", "C", "C", "C", "C", "C", "C", "C", "C", "C", "C", "C", "C", "C", "C", "C", "C", "C", "C", "C", "C", "F", "F", "F", "F", "F", "F", "Be", "Be", "Be", "Be", "Be", "Be", "Be", "Be", "Be", "Be", "Be", "Be", "Be", "Be", "Be", "Be", "Be", "Be", "Be", "Be", "Be", "Be", "Be", "Be", "Be", "Be", "Be", "Be", "Be", "Be", "Be", "Be", "Be", "Be", "Be", "Be", "Be", "Be", "Be", "Be", "Be", "Be", "Be", "Be", "Be", "Be", "Be", "Be"], "cartesian_positions_angstrom": [[-3.768, 2.359, -16.782], [0.008, 0.179, -16.782], [-5.657, 3.449, -16.782], [-3.768, 0.179, -16.782], [-1.88, 1.269, -16.782], [0.008, 2.359, -16.782], [-1.88, 3.449, -16.782], [-5.656, 1.269, -16.782], [-3.14, 3.449, -14.927], [-5.028, 2.359, -14.927], [-1.252, 0.178, -14.927], [-6.916, 1.269, -14.927], [-6.916, 3.449, -14.927], [-3.14, 1.269, -14.928], [-5.028, 0.178, -14.927], [-1.252, 2.359, -14.927], [-2.521, 4.367, -11.889], [-5.04, 0.013, -11.889], [-3.783, 2.188, -11.889], [0.003, 0.012, -11.888], [-1.258, 2.19, -11.889], [-6.292, 2.185, -11.896], [-2.521, 0.003, -10.519], [-3.78, 2.184, -10.519], [-5.038, 0.008, -10.518], [-0.001, 0.007, -10.519], [-1.26, 2.185, -10.521], [-6.294, 2.184, -10.525], [-3.778, 0.732, -10.016], [-2.52, 2.909, -10.018], [-7.553, 2.912, -10.019], [-6.296, 0.734, -10.016], [-1.262, 0.732, -10.02], [-5.038, 2.912, -10.019], [-3.78, 0.734, -8.473], [-7.556, 2.911, -8.471], [-2.519, 2.909, -8.474], [-5.034, 2.911, -8.472], [-6.296, 0.729, -8.474], [-1.256, 0.73, -8.474], [-1.263, 3.636, -7.96], [-2.518, 1.454, -7.96], [-6.295, 3.636, -7.962], [-3.775, 3.64, -7.96], [0.002, 1.457, -7.959], [-5.039, 1.457, -7.96], [-2.519, 1.455, -6.418], [-6.294, 3.636, -6.421], [-1.26, 3.635, -6.419], [-5.034, 1.456, -6.419], [-0.002, 1.454, -6.417], [-3.778, 3.636, -6.419], [-5.036, 0.002, -5.908], [-3.777, 2.184, -5.905], [-1.261, 2.183, -5.904], [-2.519, 0.001, -5.908], [-6.294, 2.183, -5.906], [-7.554, -0.001, -5.906], [-5.037, -0.0, -4.368], [-3.776, 2.183, -4.366], [-1.259, 2.184, -4.365], [-2.518, -0.001, -4.37], [-0.002, 0.0, -4.368], [-6.296, 2.183, -4.366], [-3.777, 0.727, -3.854], [-5.036, 2.908, -3.854], [-1.26, 0.728, -3.854], [-2.518, 2.908, -3.851], [-6.296, 0.729, -3.856], [-7.554, 2.91, -3.853], [-3.777, 0.727, -2.313], [-5.036, 2.907, -2.313], [-1.259, 0.727, -2.313], [-2.518, 2.907, -2.313], [-6.294, 0.727, -2.313], [-7.553, 2.907, -2.313], [-2.518, 1.454, -1.799], [-3.777, 3.634, -1.799], [0.0, 1.454, -1.799], [-1.259, 3.634, -1.799], [-5.036, 1.454, -1.799], [-6.294, 3.634, -1.799], [-2.518, 1.454, -0.257], [-3.777, 3.634, -0.257], [0.0, 1.454, -0.257], [-1.259, 3.634, -0.257], [-5.036, 1.454, -0.257], [-6.294, 3.634, -0.257], [-1.259, 2.18, 0.257], [-2.518, 4.361, 0.257], [-6.294, 2.18, 0.257], [0.0, 4.361, 0.257], [-3.777, 2.18, 0.257], [-5.036, 4.361, 0.257], [-1.259, 2.18, 1.799], [-2.518, 4.361, 1.799], [-6.294, 2.18, 1.799], [0.0, 4.361, 1.799], [-3.777, 2.18, 1.799], [-5.036, 4.361, 1.799], [0.0, 2.907, 2.313], [-1.259, 0.727, 2.313], [-5.036, 2.907, 2.313], [-6.294, 0.727, 2.313], [-2.518, 2.907, 2.313], [-3.777, 0.727, 2.313], [0.001, 2.906, 3.853], [-1.257, 0.727, 3.856], [-5.036, 2.906, 3.852], [-6.294, 0.727, 3.854], [-2.516, 2.905, 3.854], [-3.776, 0.727, 3.854], [-3.776, 3.634, 4.365], [-5.034, 1.452, 4.364], [-7.552, 1.453, 4.366], [-2.518, 1.451, 4.367], [-1.257, 3.633, 4.368], [-6.294, 3.634, 4.367], [-7.552, 1.454, 5.904], [-3.776, 3.631, 5.906], [-1.257, 3.632, 5.906], [-5.033, 1.452, 5.903], [-6.292, 3.632, 5.904], [-2.517, 1.452, 5.906], [-1.257, 2.179, 6.417], [-7.551, 0.0, 6.417], [-5.036, -0.002, 6.417], [-2.515, 4.358, 6.418], [-6.292, 2.179, 6.415], [-3.775, 2.178, 6.419], [-2.514, 0.001, 7.959], [-1.256, 2.177, 7.958], [-6.292, 2.18, 7.955], [-3.774, 2.179, 7.957], [-5.034, -0.003, 7.959], [-7.551, 4.359, 7.961], [-5.033, 2.902, 8.47], [-1.258, 0.725, 8.473], [-3.775, 0.726, 8.472], [-2.516, 2.907, 8.469], [-6.292, 0.727, 8.471], [0.003, 2.903, 8.471], [-5.031, 2.905, 10.015], [-2.516, 2.906, 10.015], [-1.256, 0.726, 10.018], [-6.29, 0.725, 10.016], [-3.773, 0.724, 10.018], [-7.55, 2.906, 10.015], [-6.29, 3.631, 10.516], [-1.254, 3.63, 10.514], [-5.031, 1.452, 10.519], [-3.774, 3.632, 10.518], [0.005, 1.453, 10.518], [-2.514, 1.454, 10.52], [-6.288, 3.632, 11.888], [-3.777, 3.629, 11.888], [-1.248, 3.631, 11.886], [-7.551, 1.457, 11.889], [-5.03, 1.453, 11.89], [-2.512, 1.456, 11.89], [-1.928, 1.654, 14.865], [-5.705, 3.834, 14.865], [-5.704, 1.654, 14.865], [-1.928, 3.834, 14.865], [-3.816, 0.564, 14.866], [-0.04, 2.744, 14.866], [-3.816, 2.745, 14.866], [-0.04, 0.564, 14.866], [-1.303, 0.562, 16.724], [-5.08, 2.743, 16.724], [-5.08, 0.562, 16.724], [-1.303, 2.742, 16.724], [-3.191, 3.833, 16.724], [-6.968, 1.652, 16.724], [-3.192, 1.652, 16.724], [-6.968, 3.833, 16.724], [-3.821, 2.74, 18.522], [-3.821, 0.56, 18.522], [-1.933, 1.65, 18.523], [-0.045, 2.74, 18.522], [-1.933, 3.83, 18.523], [-0.045, 0.56, 18.522], [-5.71, 1.65, 18.523], [-5.71, 3.83, 18.523], [-5.082, 2.74, 20.311], [-5.082, 0.559, 20.311], [-3.194, 1.649, 20.311], [-1.305, 2.74, 20.311], [-3.194, 3.83, 20.311], [-1.305, 0.559, 20.311], [-6.97, 1.649, 20.311], [-6.97, 3.83, 20.311], [-3.824, 2.739, 22.096], [-3.824, 0.558, 22.096], [-1.936, 1.649, 22.096], [-0.047, 2.739, 22.096], [-1.936, 3.829, 22.096], [-0.047, 0.558, 22.096], [-5.712, 1.649, 22.096], [-5.712, 3.829, 22.096], [-5.084, 2.739, 23.885], [-5.084, 0.558, 23.885], [-3.196, 1.648, 23.885], [-1.308, 2.739, 23.885], [-3.196, 3.829, 23.884], [-1.308, 0.558, 23.885], [-6.972, 1.648, 23.884], [-6.972, 3.829, 23.885]]}, "structure_relaxed_in_r2scan": {"lattice_angstrom": [[0.0, 4.361, 0.0], [-7.553, 0.0, 0.0], [-1.938, 1.481, 43.044]], "species": ["Be", "Be", "Be", "Be", "Be", "Be", "Be", "Be", "Be", "Be", "Be", "Be", "Be", "Be", "Be", "Be", "F", "F", "F", "F", "F", "F", "C", "C", "C", "C", "C", "C", "C", "C", "C", "C", "C", "C", "C", "C", "C", "C", "C", "C", "C", "C", "C", "C", "C", "C", "C", "C", "C", "C", "C", "C", "C", "C", "C", "C", "C", "C", "C", "C", "C", "C", "C", "C", "C", "C", "C", "C", "C", "C", "C", "C", "C", "C", "C", "C", "C", "C", "C", "C", "C", "C", "C", "C", "C", "C", "C", "C", "C", "C", "C", "C", "C", "C", "C", "C", "C", "C", "C", "C", "C", "C", "C", "C", "C", "C", "C", "C", "C", "C", "C", "C", "C", "C", "C", "C", "C", "C", "C", "C", "C", "C", "C", "C", "C", "C", "C", "C", "C", "C", "C", "C", "C", "C", "C", "C", "C", "C", "C", "C", "C", "C", "C", "C", "C", "C", "C", "C", "C", "C", "C", "C", "C", "C", "F", "F", "F", "F", "F", "F", "Be", "Be", "Be", "Be", "Be", "Be", "Be", "Be", "Be", "Be", "Be", "Be", "Be", "Be", "Be", "Be", "Be", "Be", "Be", "Be", "Be", "Be", "Be", "Be", "Be", "Be", "Be", "Be", "Be", "Be", "Be", "Be", "Be", "Be", "Be", "Be", "Be", "Be", "Be", "Be", "Be", "Be", "Be", "Be", "Be", "Be", "Be", "Be"], "cartesian_positions_angstrom": [[-3.782, 2.352, -17.093], [-0.005, 0.172, -17.093], [-5.67, 3.442, -17.093], [-3.782, 0.172, -17.093], [-1.894, 1.262, -17.093], [-0.005, 2.352, -17.093], [-1.894, 3.442, -17.093], [-5.67, 1.262, -17.093], [-3.136, 3.442, -15.231], [-5.024, 2.352, -15.23], [-1.247, 0.172, -15.23], [-6.912, 1.262, -15.231], [-6.912, 3.442, -15.23], [-3.136, 1.262, -15.231], [-5.024, 0.172, -15.228], [-1.247, 2.352, -15.229], [-2.52, 4.365, -11.882], [-5.031, 0.004, -11.888], [-3.778, 2.175, -11.884], [0.0, 0.01, -11.88], [-1.259, 2.172, -11.881], [-6.291, 2.174, -11.885], [-2.518, 0.0, -10.526], [-3.776, 2.181, -10.526], [-5.034, 0.002, -10.529], [-0.0, -0.002, -10.524], [-1.259, 2.179, -10.522], [-6.292, 2.181, -10.524], [-3.775, 0.73, -10.022], [-2.517, 2.907, -10.022], [-7.551, 2.907, -10.02], [-6.294, 0.726, -10.022], [-1.259, 0.725, -10.023], [-5.033, 2.909, -10.021], [-3.777, 0.728, -8.475], [-7.552, 2.907, -8.472], [-2.516, 2.908, -8.472], [-5.034, 2.906, -8.473], [-6.294, 0.728, -8.475], [-1.257, 0.727, -8.475], [-1.257, 3.634, -7.958], [-2.518, 1.452, -7.96], [-6.293, 3.634, -7.962], [-3.776, 3.634, -7.96], [0.001, 1.453, -7.96], [-5.036, 1.453, -7.961], [-2.517, 1.453, -6.42], [-6.293, 3.634, -6.421], [-1.257, 3.633, -6.419], [-5.035, 1.453, -6.424], [-0.0, 1.453, -6.422], [-3.775, 3.633, -6.421], [-5.034, 0.0, -5.906], [-3.777, 2.18, -5.906], [-1.258, 2.18, -5.907], [-2.516, -0.001, -5.906], [-6.294, 2.18, -5.908], [-7.552, 0.0, -5.907], [-5.035, -0.0, -4.367], [-3.778, 2.18, -4.368], [-1.259, 2.18, -4.368], [-2.518, 0.0, -4.368], [0.001, 0.0, -4.368], [-6.294, 2.18, -4.367], [-3.776, 0.727, -3.853], [-5.036, 2.908, -3.854], [-1.258, 0.727, -3.854], [-2.518, 2.907, -3.855], [-6.294, 0.726, -3.853], [-7.554, 2.908, -3.855], [-3.777, 0.727, -2.313], [-5.036, 2.907, -2.313], [-1.259, 0.727, -2.313], [-2.518, 2.907, -2.313], [-6.294, 0.727, -2.313], [-7.553, 2.907, -2.313], [-2.518, 1.454, -1.799], [-3.777, 3.634, -1.799], [0.0, 1.454, -1.799], [-1.259, 3.634, -1.799], [-5.036, 1.454, -1.799], [-6.294, 3.634, -1.799], [-2.518, 1.454, -0.257], [-3.777, 3.634, -0.257], [0.0, 1.454, -0.257], [-1.259, 3.634, -0.257], [-5.036, 1.454, -0.257], [-6.294, 3.634, -0.257], [-1.259, 2.18, 0.257], [-2.518, 4.361, 0.257], [-6.294, 2.18, 0.257], [0.0, 4.361, 0.257], [-3.777, 2.18, 0.257], [-5.036, 4.361, 0.257], [-1.259, 2.18, 1.799], [-2.518, 4.361, 1.799], [-6.294, 2.18, 1.799], [0.0, 4.361, 1.799], [-3.777, 2.18, 1.799], [-5.036, 4.361, 1.799], [0.0, 2.907, 2.313], [-1.259, 0.727, 2.313], [-5.036, 2.907, 2.313], [-6.294, 0.727, 2.313], [-2.518, 2.907, 2.313], [-3.777, 0.727, 2.313], [-0.0, 2.908, 3.852], [-1.26, 0.727, 3.851], [-5.036, 2.907, 3.852], [-6.295, 0.726, 3.851], [-2.517, 2.907, 3.853], [-3.778, 0.727, 3.852], [-3.777, 3.634, 4.366], [-5.036, 1.454, 4.366], [-7.554, 1.453, 4.365], [-2.519, 1.453, 4.366], [-1.259, 3.634, 4.366], [-6.295, 3.634, 4.366], [-7.553, 1.453, 5.903], [-3.776, 3.633, 5.904], [-1.261, 3.635, 5.903], [-5.037, 1.454, 5.903], [-6.294, 3.634, 5.902], [-2.519, 1.453, 5.903], [-1.26, 2.18, 6.416], [-7.554, -0.002, 6.418], [-5.035, 0.001, 6.416], [-2.519, 4.362, 6.418], [-6.294, 2.181, 6.418], [-3.777, 2.18, 6.415], [-2.516, -0.0, 7.953], [-1.258, 2.181, 7.954], [-6.296, 2.181, 7.954], [-3.777, 2.181, 7.954], [-5.036, 0.001, 7.955], [-7.552, 4.359, 7.954], [-5.038, 2.907, 8.469], [-1.259, 0.726, 8.467], [-3.775, 0.726, 8.468], [-2.518, 2.908, 8.469], [-6.296, 0.727, 8.468], [0.0, 2.906, 8.469], [-5.035, 2.907, 10.012], [-2.519, 2.905, 10.012], [-1.262, 0.729, 10.012], [-6.295, 0.727, 10.011], [-3.778, 0.724, 10.011], [-7.554, 2.906, 10.01], [-6.295, 3.633, 10.511], [-1.258, 3.632, 10.513], [-5.036, 1.453, 10.509], [-3.775, 3.633, 10.51], [-0.0, 1.452, 10.511], [-2.521, 1.454, 10.51], [-6.3, 3.635, 11.877], [-3.774, 3.621, 11.876], [-1.261, 3.626, 11.879], [-7.553, 1.45, 11.874], [-5.038, 1.464, 11.876], [-2.517, 1.455, 11.876], [-1.942, 1.653, 15.058], [-5.719, 3.833, 15.058], [-5.719, 1.653, 15.058], [-1.942, 3.833, 15.058], [-3.83, 0.562, 15.059], [-0.054, 2.743, 15.058], [-3.83, 2.743, 15.058], [-0.054, 0.562, 15.058], [-1.296, 0.562, 16.915], [-5.073, 2.743, 16.915], [-5.073, 0.562, 16.915], [-1.296, 2.743, 16.915], [-3.185, 3.833, 16.915], [-6.961, 1.652, 16.915], [-3.184, 1.652, 16.915], [-6.961, 3.833, 16.915], [-3.822, 2.743, 18.731], [-3.822, 0.562, 18.731], [-1.934, 1.652, 18.731], [-0.045, 2.743, 18.731], [-1.934, 3.833, 18.731], [-0.045, 0.562, 18.731], [-5.71, 1.652, 18.731], [-5.71, 3.833, 18.731], [-5.083, 2.743, 20.53], [-5.083, 0.562, 20.53], [-3.195, 1.652, 20.53], [-1.306, 2.743, 20.53], [-3.195, 3.833, 20.531], [-1.306, 0.562, 20.53], [-6.971, 1.652, 20.531], [-6.971, 3.833, 20.53], [-3.821, 2.743, 22.327], [-3.821, 0.562, 22.327], [-1.932, 1.652, 22.327], [-0.044, 2.743, 22.327], [-1.932, 3.833, 22.327], [-0.044, 0.562, 22.327], [-5.709, 1.652, 22.327], [-5.709, 3.833, 22.327], [-5.082, 2.743, 24.129], [-5.082, 0.562, 24.129], [-3.193, 1.652, 24.129], [-1.305, 2.743, 24.129], [-3.193, 3.833, 24.129], [-1.305, 0.562, 24.129], [-6.97, 1.652, 24.129], [-6.97, 3.833, 24.129]]}}], "run_times": ["structure search with the learned potential PET-MAD, 6 runs (168 to 226 atoms): 1,361 to 2,010 s each on 16 vCPUs (AMD EPYC).", "r²SCAN relaxation in our DFT code, 2 runs (208 to 226 atoms): 282 to 845 s each on 16 vCPUs (AMD EPYC).", "r²SCAN single point in our DFT code, 2 runs (208 to 226 atoms): 685 to 1,824 s each on 16 vCPUs (AMD EPYC, Intel Xeon)."]}